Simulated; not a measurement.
{"material": "amorphous Fe₆₈Zr₂₀Co₁₂", "nominal_atomic_percent": {"Co": 12.0, "Fe": 68.0, "Zr": 20.0}, "how_its_cells_were_made": "The learned potential PET-OMat-S 1.0 cooled 4 melts of about 100 atoms (starting temperature 1500 to 1600 K) at 12 to 13 K/ps, with its pressure corrected to DFT's, to 45% of their starting temperature, and then to 300 K in a few ps. VASP, in r²SCAN at one k-point, with collinear spin from a ferromagnetic start, then relaxed each glass's atoms and volume at 0 K. So fast a quench leaves more disorder than a real glass has, and the composition may really crystallise or unmix.", "cell": "Number 4 of 4. One cell's values scatter about the glass's.", "atoms_in_the_cell": {"Co": 12, "Fe": 68, "Zr": 20}, "structure": {"method": "A learned potential's quench, relaxed in r²SCAN by VASP.", "cubic_cell_side_angstrom": 11.172, "positions_angstrom": {"Co": [[4.52, 0.42, 4.41], [6.68, 1.8, 0.41], [9.19, 4.94, 2.09], [6.06, 5.76, 0.25], [4.21, 5.34, 2.06], [1.44, 1.23, 6.41], [8.47, 5.84, 4.45], [0.87, 9.26, 10.58], [4.87, 2.91, 3.91], [3.7, 7.35, 8.67], [6.01, 10.17, 3.01], [1.47, 9.36, 1.59]], "Fe": [[7.71, 0.14, 1.51], [1.97, 4.84, 0.48], [0.13, 1.25, 8.57], [1.02, 3.6, 7.62], [6.09, 3.72, 1.99], [5.05, 0.98, 10.1], [8.31, 0.98, 5.75], [3.08, 3.4, 2.26], [5.56, 5.7, 4.08], [5.94, 1.83, 5.73], [4.18, 11.13, 6.79], [7.36, 8.96, 1.45], [5.04, 2.76, 8.0], [3.16, 4.58, 7.1], [8.63, 5.4, 8.81], [9.88, 0.86, 2.43], [2.97, 8.19, 6.33], [1.62, 6.53, 7.8], [6.43, 10.59, 5.46], [2.47, 2.13, 0.33], [7.17, 5.89, 2.32], [5.39, 10.13, 0.49], [1.28, 7.82, 3.71], [7.07, 3.89, 4.25], [4.66, 9.06, 4.65], [0.73, 0.53, 10.91], [8.17, 10.06, 7.28], [1.05, 3.57, 4.94], [3.88, 6.28, 10.83], [0.57, 8.09, 6.19], [3.5, 2.37, 6.05], [8.87, 1.04, 8.15], [8.9, 7.56, 2.58], [6.96, 1.34, 3.51], [4.45, 6.43, 6.17], [7.08, 6.07, 6.31], [9.98, 4.4, 11.1], [6.37, 0.57, 7.77], [8.64, 7.98, 6.27], [0.07, 5.39, 9.36], [3.5, 7.06, 3.96], [6.88, 7.85, 4.36], [0.16, 1.13, 4.34], [10.23, 10.51, 9.34], [8.38, 2.75, 1.84], [7.77, 7.68, 8.45], [9.87, 3.37, 8.73], [2.57, 1.79, 3.98], [10.78, 5.5, 3.79], [0.71, 3.08, 10.18], [10.41, 2.31, 6.54], [3.55, 9.77, 2.38], [3.4, 8.67, 10.92], [5.37, 4.22, 6.09], [1.65, 6.0, 5.43], [1.49, 0.51, 2.15], [2.59, 7.25, 1.57], [5.7, 8.0, 10.14], [2.58, 4.68, 9.36], [7.6, 4.12, 10.93], [1.65, 7.07, 10.2], [1.81, 5.39, 2.98], [7.05, 2.36, 9.36], [3.03, 10.95, 11.17], [10.18, 7.78, 4.48], [4.51, 10.06, 9.18], [3.38, 4.51, 4.6], [11.16, 9.9, 3.32]], "Zr": [[8.29, 6.89, 11.05], [1.95, 9.69, 8.35], [9.43, 1.59, 10.8], [10.38, 7.95, 8.75], [2.77, 1.63, 8.76], [8.59, 10.1, 3.95], [2.16, 10.33, 4.89], [4.6, 1.16, 1.86], [5.22, 7.74, 1.87], [10.58, 10.57, 6.5], [10.25, 5.46, 6.57], [5.72, 8.64, 7.21], [9.92, 9.73, 0.88], [5.72, 5.51, 8.66], [4.64, 3.57, 10.87], [7.74, 3.39, 7.04], [9.45, 3.04, 4.26], [0.29, 3.11, 1.94], [0.01, 6.64, 1.22], [7.43, 10.26, 9.91]]}}, "density": {"method": "The volume that VASP's r²SCAN gave after the learned potential's quench.", "known_error": "Against 31 measured amorphous metals it was 3% high on average, and its root-mean-square error in a change was 9%.", "g_per_cm3": 7.54}}